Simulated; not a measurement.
{"material": "amorphous SiO₂/largely crystalline HfO₂ with an oxide layer of 75% Ba and 25% W", "family": "dipole layers between amorphous silica and largely crystalline hafnia", "design": {"dopant": "W", "codopant": "Ba", "share": 75}, "added_cations_1e14_per_cm2": {"Ba": 5.44, "W": 1.81}, "method": "Learned potentials made this structure. NEP89 quenched the two films, and PET-MAD relaxed them, and then, with every mass set to 25 u, melted the middle of the stack at 5000 K, held it at 3200 K for 4.5 ps, cooled it to 1400 K in 9 ps and then to 100 K, and relaxed it. r²SCAN at 500 eV (PAW, Γ point, dipole correction) then relaxed it for up to 12 steps, towards 0.12 eV/Å. Atoms tagged 0 stayed where the potentials put them, and those tagged 2 moved as one body. The undoped stacks' and crystalline oxides' values were calculated beforehand in the DFT code, with the same PAW files. A threshold shift is the vacuum step of a blank, which is the same stack with a layer of HfO₂, less this stack's.", "check_against_measurements": "This method missed its check: for six elements, differences between mean shifts were 0.32 V off, where 0.25 was allowed and predicting no change gives 0.44. That supports a large change's direction, and not its size. The other quantities are unchecked. No measured shift was compared for Ba. No measured shift was compared for W.", "limits": "There is no silicon channel, gate metal or fixed charge, and the layer was put at the interface by hand. The potentials have no explicit long-range electrostatics. PET-MAD's energies favour large dipoles more than r²SCAN's do, so it probably exaggerates differences between layers. The slab's free faces can set its gap. The melt's height is fixed by an assumed volume for each oxide, which the added thickness mostly repeats.", "note": "This is one small glass. Its step scatters from glass to glass by 0.6 to 1.2 V, depending on the layer, so only the mean of many is a prediction. A state's shares are as the DFT code divides it among the atoms, and another division would give other shares.", "zero_of_the_shifts": "The blank only adds HfO₂ to HfO₂, which should shift nothing, yet its vacuum step lies 0.26 ± 0.05 V from that of the stack with no layer, for an unknown cause. So the zero of these shifts is unsure by about that much, and those from the blank were mostly more negative than the measured ones.", "threshold_shift_of_all_cells_V": {"mean": -1.109, "standard_error": 0.077, "cells": 126, "mean_from_the_stack_with_no_layer": -0.844}, "r2SCAN": {"vacuum_step_hafnia_less_silica_eV": -1.547, "slab_gap_eV": 3.429, "highest_filled_state_shares": {"Si": 0.04, "O": 0.94, "Hf": 0.0, "Ba": 0.03, "W": 0.0}, "lowest_empty_state_shares": {"Si": 0.04, "O": 0.42, "Hf": 0.0, "Ba": 0.01, "W": 0.54}, "threshold_shift_V": -0.855, "largest_force_left_eV_per_angstrom": 0.191, "dopants": {"Ba": {"effective_coordination_number": 5.47, "oxygen_bond_angstrom": 2.686, "share_of_its_oxygens_on_Si": 0.55, "share_of_its_oxygens_on_Hf": 0.32}, "W": {"effective_coordination_number": 4.31, "oxygen_bond_angstrom": 1.816, "share_of_its_oxygens_on_Si": 0.3, "share_of_its_oxygens_on_Hf": 0.3}}, "Si_O_Si_bridges": 40, "oxygens_on_one_Si": 16, "O_O_bonds": 0}, "structure_from_the_learned_potentials": {"cell_angstrom": [10.5, 10.5, 30.0], "elements": "Si O O O O O Si Si Si O O Si O O O O Si O Si O O Si Si O O O Si O O Si O O Si Si O Si O Si O O Si Si Si O O O O O Si O O O O O O O O O Si O O O Si O Si O Si O O O Si O Hf Hf Hf O O O O O O O O O O O O Hf Hf Hf O O Hf Hf Hf O Hf Hf O Hf Hf O O O O O Hf O O O Hf Hf O Hf O O O Hf O Hf O O O O O O O O Hf O O O O O O Hf Hf Hf O Hf O O O O O Ba O W W O O O O Ba O O O Ba O Ba Ba O O Ba", "tags": "11100010111010010101100000010100011110001100100101010010101101101001010122221122211221111112112221212121112211112111221221111222221221212221112211111111111111111111", "positions_angstrom": [[0.167, 7.826, 11.129], [8.968, 5.099, 9.898], [6.846, 1.456, 10.156], [1.648, 9.165, 5.671], [3.771, 7.743, 5.293], [7.476, 1.032, 5.934], [9.893, 4.395, 13.22], [8.667, 5.42, 8.347], [7.876, 8.377, 10.948], [0.609, 0.278, 12.928], [6.599, 4.146, 10.606], [5.131, 8.196, 6.08], [10.422, 1.113, 18.077], [7.151, 5.95, 8.227], [3.136, 3.356, 7.236], [4.127, 0.725, 13.136], [9.757, 3.975, 6.324], [7.381, 6.767, 11.108], [4.71, 3.02, 7.208], [4.649, 2.445, 11.257], [1.738, 4.254, 9.47], [0.182, 9.459, 6.287], [2.316, 7.725, 5.989], [6.136, 0.165, 7.956], [9.752, 8.157, 5.949], [8.655, 4.036, 7.513], [6.038, 0.501, 6.396], [10.483, 0.565, 10.288], [9.465, 2.635, 5.519], [1.388, 5.062, 10.815], [4.958, 1.707, 6.27], [1.26, 6.576, 5.57], [10.224, 6.617, 6.134], [1.092, 0.065, 11.418], [10.098, 5.478, 14.388], [5.837, 2.758, 10.201], [7.656, 8.57, 19.928], [5.891, 5.716, 7.238], [1.317, 1.88, 8.538], [0.708, 3.971, 7.042], [6.189, 0.038, 9.574], [7.792, 5.19, 11.021], [0.189, 0.71, 8.696], [9.818, 6.382, 7.706], [6.417, 8.181, 17.314], [0.458, 9.828, 7.863], [9.933, 0.17, 5.571], [6.996, 9.172, 9.837], [9.016, 1.282, 6.287], [0.525, 4.34, 11.969], [6.062, 6.858, 6.064], [6.263, 6.086, 18.61], [9.345, 1.273, 7.908], [4.539, 5.926, 8.13], [1.296, 9.002, 11.019], [2.402, 7.455, 7.599], [7.556, 5.853, 16.221], [9.585, 5.311, 5.396], [6.377, 6.532, 17.017], [0.937, 6.546, 10.434], [4.741, 8.423, 7.651], [2.455, 0.937, 11.152], [8.853, 1.358, 17.794], [5.104, 2.772, 8.752], [4.064, 0.908, 11.566], [5.697, 9.625, 5.573], [1.774, 3.389, 8.107], [10.22, 7.495, 12.611], [5.662, 4.224, 6.638], [3.801, 7.532, 10.024], [3.788, 7.325, 8.406], [4.788, 10.447, 10.429], [4.388, 4.519, 24.267], [7.888, 9.771, 24.285], [6.138, 1.854, 23.171], [7.888, 0.739, 22.893], [2.001, 6.859, 20.88], [8.302, 1.426, 16.293], [6.14, 8.477, 24.655], [4.389, 3.266, 22.682], [7.892, 8.521, 22.7], [9.374, 1.644, 21.019], [6.641, 4.588, 20.569], [6.136, 5.666, 24.7], [6.135, 0.42, 24.707], [5.129, 10.215, 19.257], [6.038, 6.986, 20.972], [9.262, 8.615, 18.095], [2.617, 3.477, 18.701], [2.31, 6.819, 18.388], [9.967, 9.893, 20.236], [4.388, 0.738, 22.885], [0.942, 4.941, 20.81], [0.973, 1.077, 19.873], [4.388, 9.773, 24.282], [0.888, 0.74, 22.886], [0.888, 4.52, 24.273], [8.074, 10.407, 20.72], [4.39, 8.518, 22.699], [8.015, 6.355, 20.277], [7.886, 4.519, 24.271], [8.241, 2.714, 18.539], [2.638, 0.423, 24.703], [3.0, 7.85, 12.872], [6.515, 1.484, 20.93], [2.173, 9.967, 20.356], [2.64, 7.109, 23.18], [9.634, 3.227, 24.646], [4.663, 2.956, 19.307], [9.301, 4.671, 20.587], [4.231, 1.246, 20.226], [0.92, 8.518, 20.635], [9.641, 8.479, 24.656], [7.979, 3.148, 20.496], [9.736, 7.152, 21.115], [2.363, 6.592, 16.466], [7.889, 5.994, 22.887], [9.637, 1.857, 23.175], [2.734, 1.43, 18.677], [9.64, 7.11, 23.181], [2.64, 5.668, 24.7], [1.077, 5.351, 18.815], [0.769, 8.197, 18.552], [0.894, 3.118, 19.758], [2.971, 4.56, 20.563], [2.639, 3.227, 24.638], [0.883, 3.267, 22.689], [9.639, 0.422, 24.707], [2.638, 1.856, 23.169], [7.888, 3.267, 22.685], [2.584, 1.81, 21.161], [9.638, 5.667, 24.701], [0.89, 5.992, 22.886], [9.946, 2.928, 13.841], [0.888, 8.518, 22.699], [5.716, 8.34, 19.216], [0.888, 9.774, 24.281], [6.139, 7.11, 23.179], [6.137, 3.225, 24.64], [4.816, 5.344, 20.023], [4.018, 7.346, 19.347], [8.87, 6.727, 18.514], [4.389, 5.992, 22.882], [2.638, 8.48, 24.653], [3.761, 5.152, 18.196], [9.73, 4.609, 16.832], [3.07, 5.014, 14.343], [3.61, 4.949, 16.004], [3.779, 6.799, 11.753], [2.894, 5.203, 11.528], [9.355, 8.24, 10.257], [5.003, 6.256, 16.153], [2.204, 3.799, 16.695], [1.031, 7.92, 14.653], [5.279, 6.441, 12.502], [8.074, 0.118, 18.598], [4.733, 3.547, 15.965], [5.761, 1.522, 17.024], [8.43, 4.734, 12.449], [8.72, 0.714, 13.704], [7.877, 7.056, 13.976], [7.778, 9.105, 12.361], [9.428, 8.651, 16.223], [2.204, 2.439, 13.699]]}, "structure_after_r2SCAN": {"cell_angstrom": [10.5, 10.5, 30.0], "elements": "Si O O O O O Si Si Si O O Si O O O O Si O Si O O Si Si O O O Si O O Si O O Si Si O Si O Si O O Si Si Si O O O O O Si O O O O O O O O O Si O O O Si O Si O Si O O O Si O Hf Hf Hf O O O O O O O O O O O O Hf Hf Hf O O Hf Hf Hf O Hf Hf O Hf Hf O O O O O Hf O O O Hf Hf O Hf O O O Hf O Hf O O O O O O O O Hf O O O O O O Hf Hf Hf O Hf O O O O O Ba O W W O O O O Ba O O O Ba O Ba Ba O O Ba", "tags": "11100010111010010101100000010100011110001100100101010010101101101001010122221122211221111112112221212121112211112111221221111222221221212221112211111111111111111111", "positions_angstrom": [[0.087, 7.702, 10.972], [8.95, 5.025, 9.878], [6.811, 1.342, 10.187], [1.648, 9.165, 5.671], [3.771, 7.743, 5.293], [7.476, 1.032, 5.934], [9.881, 4.33, 13.119], [8.667, 5.42, 8.347], [7.808, 8.234, 10.817], [0.414, 0.016, 12.85], [6.564, 4.029, 10.611], [5.131, 8.196, 6.08], [9.986, 0.432, 17.486], [7.151, 5.95, 8.227], [3.136, 3.356, 7.236], [4.36, 0.445, 13.173], [9.757, 3.975, 6.324], [7.307, 6.646, 11.027], [4.71, 3.02, 7.208], [4.632, 2.288, 11.283], [1.833, 4.207, 9.479], [0.182, 9.459, 6.287], [2.316, 7.725, 5.989], [6.136, 0.165, 7.956], [9.752, 8.157, 5.949], [8.655, 4.036, 7.513], [6.038, 0.501, 6.396], [10.489, 0.553, 10.289], [9.465, 2.635, 5.519], [1.406, 5.028, 10.79], [4.958, 1.707, 6.27], [1.26, 6.576, 5.57], [10.224, 6.617, 6.134], [1.039, -0.11, 11.389], [10.036, 5.403, 14.285], [5.794, 2.657, 10.208], [7.244, 7.941, 19.406], [5.891, 5.716, 7.238], [1.317, 1.88, 8.538], [0.708, 3.971, 7.042], [6.154, -0.067, 9.551], [7.759, 5.083, 10.977], [0.189, 0.71, 8.696], [9.818, 6.382, 7.706], [6.063, 7.546, 16.744], [0.458, 9.828, 7.863], [9.933, 0.17, 5.571], [6.916, 9.032, 9.717], [9.016, 1.282, 6.287], [0.497, 4.281, 11.875], [6.062, 6.858, 6.064], [5.92, 5.487, 18.113], [9.345, 1.273, 7.908], [4.539, 5.926, 8.13], [1.218, 8.882, 10.851], [2.402, 7.455, 7.599], [7.271, 5.238, 15.715], [9.585, 5.311, 5.396], [6.087, 5.884, 16.518], [0.887, 6.453, 10.285], [4.741, 8.423, 7.651], [2.465, 0.706, 11.341], [8.406, 0.723, 17.223], [5.104, 2.772, 8.752], [4.1, 0.748, 11.625], [5.697, 9.625, 5.573], [1.774, 3.389, 8.107], [10.123, 7.355, 12.437], [5.662, 4.224, 6.638], [3.775, 7.597, 10.006], [3.788, 7.325, 8.406], [4.764, 10.33, 10.418], [3.996, 3.836, 23.721], [7.496, 9.089, 23.739], [5.746, 1.172, 22.624], [7.496, 0.057, 22.346], [1.601, 6.224, 20.352], [7.85, 0.79, 15.717], [5.748, 7.794, 24.108], [3.997, 2.583, 22.136], [7.5, 7.838, 22.154], [8.978, 0.96, 20.472], [6.263, 3.909, 20.014], [5.744, 4.984, 24.153], [5.743, -0.262, 24.16], [4.698, 9.535, 18.582], [5.672, 6.317, 20.467], [8.877, 8.037, 17.704], [2.248, 2.836, 18.198], [1.958, 6.178, 17.965], [9.554, 9.219, 19.649], [3.996, 0.056, 22.339], [0.547, 4.265, 20.295], [0.576, 0.422, 19.264], [3.996, 9.09, 23.736], [0.496, 0.057, 22.34], [0.496, 3.838, 23.726], [7.65, 9.777, 20.184], [3.998, 7.836, 22.152], [7.621, 5.69, 19.751], [7.495, 3.836, 23.724], [7.929, 2.109, 17.991], [2.246, -0.26, 24.157], [2.844, 7.909, 12.868], [6.107, 0.795, 20.381], [1.769, 9.313, 19.771], [2.248, 6.426, 22.633], [9.243, 2.544, 24.099], [4.233, 2.342, 18.837], [8.907, 4.004, 20.055], [3.85, 0.574, 19.594], [0.521, 7.882, 20.11], [9.249, 7.796, 24.109], [7.602, 2.487, 19.929], [9.346, 6.496, 20.582], [2.124, 6.041, 16.045], [7.497, 5.312, 22.341], [9.245, 1.175, 22.628], [2.309, 0.783, 18.064], [9.248, 6.427, 22.634], [2.248, 4.985, 24.154], [0.719, 4.697, 18.332], [0.405, 7.537, 18.024], [0.507, 2.446, 19.232], [2.568, 3.928, 20.087], [2.247, 2.545, 24.092], [0.492, 2.584, 22.142], [9.247, -0.26, 24.161], [2.246, 1.173, 22.622], [7.496, 2.584, 22.139], [2.225, 1.117, 20.59], [9.246, 4.985, 24.154], [0.498, 5.309, 22.34], [9.888, 2.846, 13.737], [0.496, 7.835, 22.152], [5.338, 7.688, 18.654], [0.496, 9.091, 23.735], [5.747, 6.427, 22.632], [5.745, 2.542, 24.093], [4.431, 4.674, 19.549], [3.666, 6.688, 18.9], [8.498, 6.122, 18.022], [3.998, 5.309, 22.335], [2.246, 7.797, 24.106], [3.405, 4.524, 17.736], [9.412, 4.014, 16.434], [2.731, 4.423, 13.943], [3.292, 4.379, 15.589], [3.702, 6.915, 11.745], [2.885, 5.304, 11.507], [9.273, 8.12, 10.1], [4.724, 5.586, 15.66], [1.785, 3.234, 16.24], [0.788, 7.729, 14.6], [5.202, 6.609, 12.51], [7.642, -0.483, 18.085], [4.266, 2.862, 15.556], [5.277, 0.54, 15.868], [8.395, 4.61, 12.384], [8.434, 0.817, 13.049], [7.762, 6.987, 13.887], [7.696, 9.01, 12.198], [9.042, 8.215, 15.85], [1.864, 1.939, 13.854]]}, "run_times": ["melt and quench of 2 cells with the learned potential PET-MAD, 64 runs (164 atoms): 1,806 to 5,911 s each on 4 vCPUs (AMD EPYC, Intel Xeon).", "r²SCAN relaxation, 127 runs (164 atoms): 127 to 850 s each on 16 vCPUs (AMD EPYC, Intel Xeon).", "HSE06 single point, 4 runs (164 atoms): 457 to 719 s each on 16 vCPUs (AMD EPYC)."]}